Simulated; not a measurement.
{"material": "WSi₂ on O-terminated diamond(001)", "family": "contacts to diamond", "design": {"semiconductor": "diamond", "face": "(001)", "contact": "WSi2", "termination": "O"}, "name": "WSi₂ on O-terminated diamond(001)", "semiconductor": "diamond", "semiconductor_face": "(001)", "contact": "WSi2", "contact_structure": "MoSi₂ type", "contact_space_group": "I4/mmm", "spin": "none, so any magnetic order is left out", "terminating_element": "O", "segregated_element": null, "method": "Periodic cells of alternating semiconductor and contact, each with two interfaces and its own orientation of the contact, which takes the strain. The learned potential PET-MAD chose each cell's endings and arrangement. Our DFT code then relaxed all but the semiconductor's middle in r²SCAN (PAW, 480 eV). A barrier joins r²SCAN's Fermi level to the bulk's HSE06 band edges through the electrostatic potential in that middle, with spin–orbit coupling in the valence edge. It and the interface energy are means of the cell's two interfaces. The interface energy is against the bulk semiconductor and the strained contact, whose strain energy is the learned potential's, at the chemical potentials given, which are in the middle of any range that is left free, and against the pure element for any added atoms. That with no reservoir has each cell at the potentials that favour it least, of those that the two crystals allow. A relaxation has settled once its forces are under 0.12 eV/Å and the next step promises under 0.03 eV, or once they are under 0.35 eV/Å and two steps have gained under 0.03 eV.", "check_against_measurements": {"summary": "This method failed its comparison with measurements on such contacts. Against published hole barriers of 38 contacts on bare or terminated diamond, it was 0.62 eV off (root mean square), and 0.31 eV too high on average. The difference between two contacts or terminations was 0.66 eV off, which ties with the 0.67 eV of predicting none. Compounds and interface energies are unchecked. That comparison came before terminated faces were made to keep their order, and a rerun of most of those cases was no better. The calculated gap is 5.30 eV, against a measured 5.47 (as quoted by Baumann and Nemanich, Journal of Applied Physics 83, 2072, 1998). So these values are this method's, and aren't known to be a real contact's.", "properties": {}}, "notes": ["with one cell, the barrier is that of the arrangement found, and another search could give a different one", "the interface energy includes the added atoms' binding, against their own gas or crystal, so it can be negative", "every interface is clean and at 0 K; the search lets the outer 3 to 4 Å of each crystal mix, which for a reactive metal can take up most or all of the contact, as that may be only 11 Å thick", "the search is short and can miss the lowest arrangement, and the barriers have no image lowering or band bending", "the k-mesh is shifted to leave out the zone's centre, so states at a band's very edge aren't sampled; a negative barrier means that the Fermi level lies in the band, and its size is rough", "VASP supplied the band edges' small steps from the k-mesh to the true extrema, and the spin–orbit shift", "each face has one terminating atom for each of its outer atoms, and the search favoured arrangements that keep that layer on it under the contact"], "electron_barrier_eV": 3.88, "hole_barrier_eV": 1.42, "hse06_band_gap_eV": 5.3, "interface_energy_J_per_m2": -1.55, "interface_energy_with_no_reservoir_J_per_m2": -1.37, "values_are": "means over the cells", "cells_without_a_result": 0, "barrier_standard_error_eV": 0.52, "barrier_standard_error_is": "from the 0.52 eV by which such a contact's cells usually scatter", "chemical_potentials_against_the_elements_eV": {"C": 0.0, "W": -0.47, "Si": -0.23}, "cells": [{"contact_face": "(001)", "contact_strains_percent": [-0.8, -0.8], "area_angstrom2": 50.7, "formula": "C136O16Si35W20", "electron_barrier_eV": 3.88, "hole_barrier_eV": 1.42, "interface_energy_J_per_m2": -1.55, "rough_electron_barriers_at_the_semiconductors_upper_and_lower_faces_from_the_field_in_its_middle_eV": [3.96, 3.8], "k_mesh": [4, 4, 1], "largest_force_eV_per_angstrom": 0.346, "relaxation_settled": true, "thickest_mixed_layer_angstrom": 0.0, "contact_atoms": 55, "contact_atoms_over_3.6_angstrom_from_the_semiconductors": 45, "structure_from_the_learned_potential": {"lattice_angstrom": [[5.035, 5.035, 0.0], [-5.035, 5.035, 0.0], [-1.196, -3.215, 32.751]], "species": ["Si", "Si", "Si", "Si", "Si", "Si", "Si", "Si", "Si", "Si", "W", "W", "W", "W", "W", "O", "O", "O", "O", "O", "O", "O", "O", "C", "C", "C", "C", "C", "C", "C", "C", "C", "C", "C", "C", "C", "C", "C", "C", "C", "C", "C", "C", "C", "C", "C", "C", "C", "C", "C", "C", "C", "C", "C", "C", "C", "C", "C", "C", "C", "C", "C", "C", "C", "C", "C", "C", "C", "C", "C", "C", "C", "C", "C", "C", "C", "C", "C", "C", "C", "C", "C", "C", "C", "C", "C", "C", "C", "C", "C", "C", "C", "C", "C", "C", "C", "C", "C", "C", "C", "C", "C", "C", "C", "C", "C", "C", "C", "C", "C", "C", "C", "C", "C", "C", "C", "C", "C", "C", "C", "C", "C", "C", "C", "C", "C", "C", "C", "C", "C", "C", "C", "C", "C", "C", "C", "C", "C", "C", "C", "C", "C", "C", "C", "C", "C", "C", "C", "C", "C", "C", "C", "C", "C", "C", "C", "C", "C", "C", "O", "O", "O", "O", "O", "O", "O", "O", "Si", "Si", "Si", "Si", "Si", "W", "W", "W", "W", "W", "Si", "Si", "Si", "Si", "Si", "Si", "Si", "Si", "Si", "Si", "W", "W", "W", "W", "W", "Si", "Si", "Si", "Si", "Si", "Si", "Si", "Si", "Si", "Si", "W", "W", "W", "W", "W"], "cartesian_positions_angstrom": [[2.779, 5.786, -12.407], [-0.254, 6.8, -12.407], [-4.265, 4.766, -12.401], [1.753, 2.787, -12.403], [-1.256, 3.776, -12.381], [-2.27, 5.851, -11.106], [-0.24, 1.703, -11.103], [1.737, 7.767, -11.086], [0.788, 4.82, -11.09], [3.784, 3.776, -11.044], [1.624, 2.799, -9.864], [-4.13, 4.755, -9.861], [2.793, 5.835, -9.826], [-0.27, 6.746, -9.829], [-1.251, 3.777, -9.71], [-0.204, 5.137, -8.452], [-2.302, 2.412, -8.453], [-2.147, 7.378, -8.438], [4.675, 5.212, -8.439], [0.105, 2.684, -8.374], [-2.614, 4.863, -8.372], [0.295, 7.699, -8.195], [2.224, 4.885, -8.19], [-0.49, 5.07, -7.094], [-2.021, 2.484, -7.094], [-1.991, 7.527, -7.08], [4.514, 5.063, -7.081], [-2.14, 5.002, -7.055], [-0.375, 2.551, -7.059], [-0.359, 7.585, -6.995], [2.884, 5.0, -6.992], [-2.44, 6.284, -6.258], [-0.077, 3.797, -6.255], [-2.435, 3.755, -6.251], [-0.078, 1.27, -6.26], [-0.081, 6.3, -6.233], [2.594, 6.288, -6.236], [2.605, 3.752, -6.219], [-0.09, 8.834, -6.22], [-3.779, 6.294, -5.432], [1.259, 8.818, -5.428], [1.256, 6.3, -5.417], [1.259, 3.773, -5.422], [-1.254, 3.775, -5.273], [-1.258, 1.266, -5.269], [-1.262, 6.288, -5.266], [3.775, 3.778, -5.246], [-3.769, 5.036, -4.498], [1.254, 2.516, -4.498], [1.252, 7.56, -4.495], [1.266, 5.038, -4.496], [-1.257, 2.517, -4.41], [-1.261, 5.034, -4.412], [3.774, 5.04, -4.404], [-1.258, 7.55, -4.404], [0.0, 0.0, -3.561], [0.0, 2.518, -3.561], [-2.518, 2.518, -3.561], [-2.518, 5.036, -3.561], [2.518, 2.518, -3.561], [2.518, 5.036, -3.561], [0.0, 5.036, -3.561], [0.0, 7.553, -3.561], [0.0, 1.259, -2.67], [0.0, 3.777, -2.67], [-2.518, 3.777, -2.67], [-2.518, 6.294, -2.67], [2.518, 3.777, -2.67], [2.518, 6.294, -2.67], [0.0, 6.294, -2.67], [0.0, 8.812, -2.67], [-3.777, 3.777, -1.78], [1.259, 1.259, -1.78], [-1.259, 1.259, -1.78], [-1.259, 3.777, -1.78], [-1.259, 6.294, -1.78], [3.777, 3.777, -1.78], [1.259, 3.777, -1.78], [1.259, 6.294, -1.78], [-3.777, 5.036, -0.89], [1.259, 2.518, -0.89], [-1.259, 2.518, -0.89], [-1.259, 5.036, -0.89], [-1.259, 7.553, -0.89], [3.777, 5.036, -0.89], [1.259, 5.036, -0.89], [1.259, 7.553, -0.89], [-2.518, 2.518, 0.0], [-2.518, 5.036, 0.0], [0.0, 0.0, 0.0], [0.0, 2.518, 0.0], [0.0, 5.036, 0.0], [0.0, 7.553, 0.0], [2.518, 2.518, 0.0], [2.518, 5.036, 0.0], [-2.518, 3.777, 0.89], [-2.518, 6.294, 0.89], [0.0, 1.259, 0.89], [0.0, 3.777, 0.89], [0.0, 6.294, 0.89], [0.0, 8.812, 0.89], [2.518, 3.777, 0.89], [2.518, 6.294, 0.89], [-1.259, 1.259, 1.78], [-1.259, 3.777, 1.78], [-3.777, 3.777, 1.78], [1.259, 1.259, 1.78], [1.259, 3.777, 1.78], [1.259, 6.294, 1.78], [-1.259, 6.294, 1.78], [3.777, 3.777, 1.78], [-1.259, 2.518, 2.67], [-1.259, 5.036, 2.67], [-3.777, 5.036, 2.67], [1.259, 2.518, 2.67], [1.259, 5.036, 2.67], [1.259, 7.553, 2.67], [-1.259, 7.553, 2.67], [3.777, 5.036, 2.67], [0.0, 0.0, 3.561], [0.0, 2.518, 3.561], [-2.518, 2.518, 3.561], [-2.518, 5.036, 3.561], [2.518, 2.518, 3.561], [2.518, 5.036, 3.561], [0.0, 5.036, 3.561], [0.0, 7.553, 3.561], [-2.522, 6.305, 4.429], [0.012, 3.766, 4.43], [0.001, 8.801, 4.432], [2.52, 6.301, 4.444], [-2.521, 3.756, 4.465], [-0.003, 6.312, 4.467], [0.002, 1.275, 4.464], [2.523, 3.769, 4.475], [-1.194, 3.764, 5.32], [-1.317, 6.315, 5.328], [-3.732, 6.309, 5.331], [1.195, 8.794, 5.345], [1.21, 3.769, 5.352], [-1.196, 8.811, 5.354], [3.732, 6.301, 5.353], [1.314, 6.302, 5.358], [-1.263, 5.038, 6.145], [-3.785, 5.04, 6.176], [1.252, 5.03, 6.227], [3.784, 5.043, 6.229], [1.27, 2.518, 6.296], [-1.259, 7.561, 6.301], [-1.242, 2.522, 6.299], [1.261, 7.547, 6.325], [-2.526, 4.717, 6.93], [-0.045, 5.358, 7.02], [2.522, 4.719, 7.06], [0.023, 0.348, 7.062], [2.517, 3.009, 7.133], [-2.485, 3.032, 7.12], [-0.009, 7.043, 7.131], [0.036, 2.042, 7.146], [-2.526, 5.343, 8.143], [2.5, 5.385, 8.272], [-0.118, 4.754, 8.28], [0.026, 9.792, 8.286], [0.032, 7.292, 8.467], [2.552, 2.75, 8.482], [-2.339, 2.94, 8.519], [0.082, 2.31, 8.516], [-1.589, 4.373, 9.138], [1.35, 2.607, 9.613], [-4.571, 4.683, 9.87], [2.577, 5.512, 9.9], [-0.401, 6.71, 9.938], [-2.45, 5.615, 11.216], [0.591, 4.569, 11.246], [1.581, 7.607, 11.25], [-0.475, 1.552, 11.283], [3.599, 3.581, 11.309], [-1.445, 3.597, 12.384], [1.57, 2.565, 12.456], [-4.467, 4.6, 12.491], [2.565, 5.594, 12.507], [-0.416, 6.596, 12.508], [3.591, 3.58, 13.806], [-2.45, 5.59, 13.784], [1.586, 7.618, 13.79], [0.566, 4.571, 13.786], [-0.442, 1.575, 13.799], [2.579, 5.598, 15.138], [1.574, 2.572, 15.13], [-4.464, 4.591, 15.134], [-0.438, 6.6, 15.134], [-1.448, 3.586, 15.117], [3.591, 3.581, 16.41], [-2.451, 5.595, 16.408], [1.577, 7.611, 16.407], [0.569, 4.588, 16.405], [-0.439, 1.569, 16.407], [2.583, 5.596, 17.745], [1.577, 2.574, 17.74], [-4.466, 4.59, 17.744], [-0.436, 6.603, 17.745], [-1.444, 3.583, 17.736], [1.579, 7.614, 19.039], [0.57, 4.586, 19.042], [-0.444, 1.573, 19.04], [3.584, 3.58, 19.04], [-2.454, 5.597, 19.049]]}, "structure_relaxed_in_r2scan": {"lattice_angstrom": [[5.035, 5.035, 0.0], [-5.035, 5.035, 0.0], [-1.223, -3.201, 32.713]], "species": ["Si", "Si", "Si", "Si", "Si", "Si", "Si", "Si", "Si", "Si", "W", "W", "W", "W", "W", "O", "O", "O", "O", "O", "O", "O", "O", "C", "C", "C", "C", "C", "C", "C", "C", "C", "C", "C", "C", "C", "C", "C", "C", "C", "C", "C", "C", "C", "C", "C", "C", "C", "C", "C", "C", "C", "C", "C", "C", "C", "C", "C", "C", "C", "C", "C", "C", "C", "C", "C", "C", "C", "C", "C", "C", "C", "C", "C", "C", "C", "C", "C", "C", "C", "C", "C", "C", "C", "C", "C", "C", "C", "C", "C", "C", "C", "C", "C", "C", "C", "C", "C", "C", "C", "C", "C", "C", "C", "C", "C", "C", "C", "C", "C", "C", "C", "C", "C", "C", "C", "C", "C", "C", "C", "C", "C", "C", "C", "C", "C", "C", "C", "C", "C", "C", "C", "C", "C", "C", "C", "C", "C", "C", "C", "C", "C", "C", "C", "C", "C", "C", "C", "C", "C", "C", "C", "C", "C", "C", "C", "C", "C", "C", "O", "O", "O", "O", "O", "O", "O", "O", "Si", "Si", "Si", "Si", "Si", "W", "W", "W", "W", "W", "Si", "Si", "Si", "Si", "Si", "Si", "Si", "Si", "Si", "Si", "W", "W", "W", "W", "W", "Si", "Si", "Si", "Si", "Si", "Si", "Si", "Si", "Si", "Si", "W", "W", "W", "W", "W"], "cartesian_positions_angstrom": [[2.784, 5.796, -12.438], [-0.264, 6.804, -12.439], [-4.252, 4.758, -12.411], [1.737, 2.808, -12.41], [-1.258, 3.782, -12.437], [-2.281, 5.893, -11.1], [-0.228, 1.672, -11.098], [1.734, 7.769, -11.134], [0.781, 4.833, -11.136], [3.779, 3.781, -11.028], [1.56, 2.886, -9.845], [-4.075, 4.688, -9.851], [2.745, 5.888, -9.815], [-0.225, 6.706, -9.816], [-1.258, 3.78, -9.75], [-0.208, 5.115, -8.44], [-2.304, 2.44, -8.44], [-2.173, 7.389, -8.445], [4.691, 5.197, -8.446], [0.126, 2.665, -8.344], [-2.643, 4.89, -8.347], [0.298, 7.677, -8.199], [2.223, 4.909, -8.201], [-0.494, 5.063, -7.088], [-2.022, 2.49, -7.086], [-1.998, 7.532, -7.094], [4.516, 5.057, -7.094], [-2.144, 5.013, -7.049], [-0.372, 2.541, -7.046], [-0.364, 7.577, -7.002], [2.883, 5.008, -7.001], [-2.445, 6.294, -6.257], [-0.074, 3.794, -6.246], [-2.442, 3.762, -6.247], [-0.073, 1.258, -6.255], [-0.079, 6.297, -6.234], [2.595, 6.29, -6.236], [2.598, 3.755, -6.232], [-0.084, 8.831, -6.232], [-3.776, 6.295, -5.427], [1.256, 8.814, -5.425], [1.258, 6.297, -5.424], [1.262, 3.78, -5.421], [-1.258, 3.776, -5.267], [-1.256, 1.262, -5.264], [-1.264, 6.29, -5.263], [3.775, 3.777, -5.254], [-3.769, 5.033, -4.498], [1.252, 2.522, -4.498], [1.25, 7.554, -4.498], [1.267, 5.041, -4.497], [-1.256, 2.517, -4.411], [-1.262, 5.035, -4.41], [3.775, 5.037, -4.405], [-1.258, 7.552, -4.405], [0.0, 0.0, -3.561], [0.0, 2.518, -3.561], [-2.518, 2.518, -3.561], [-2.518, 5.036, -3.561], [2.518, 2.518, -3.561], [2.518, 5.036, -3.561], [0.0, 5.036, -3.561], [0.0, 7.553, -3.561], [0.0, 1.259, -2.67], [0.0, 3.777, -2.67], [-2.518, 3.777, -2.67], [-2.518, 6.294, -2.67], [2.518, 3.777, -2.67], [2.518, 6.294, -2.67], [0.0, 6.294, -2.67], [0.0, 8.812, -2.67], [-3.777, 3.777, -1.78], [1.259, 1.259, -1.78], [-1.259, 1.259, -1.78], [-1.259, 3.777, -1.78], [-1.259, 6.294, -1.78], [3.777, 3.777, -1.78], [1.259, 3.777, -1.78], [1.259, 6.294, -1.78], [-3.777, 5.036, -0.89], [1.259, 2.518, -0.89], [-1.259, 2.518, -0.89], [-1.259, 5.036, -0.89], [-1.259, 7.553, -0.89], [3.777, 5.036, -0.89], [1.259, 5.036, -0.89], [1.259, 7.553, -0.89], [-2.518, 2.518, 0.0], [-2.518, 5.036, 0.0], [0.0, 0.0, 0.0], [0.0, 2.518, 0.0], [0.0, 5.036, 0.0], [0.0, 7.553, 0.0], [2.518, 2.518, 0.0], [2.518, 5.036, 0.0], [-2.518, 3.777, 0.89], [-2.518, 6.294, 0.89], [0.0, 1.259, 0.89], [0.0, 3.777, 0.89], [0.0, 6.294, 0.89], [0.0, 8.812, 0.89], [2.518, 3.777, 0.89], [2.518, 6.294, 0.89], [-1.259, 1.259, 1.78], [-1.259, 3.777, 1.78], [-3.777, 3.777, 1.78], [1.259, 1.259, 1.78], [1.259, 3.777, 1.78], [1.259, 6.294, 1.78], [-1.259, 6.294, 1.78], [3.777, 3.777, 1.78], [-1.259, 2.518, 2.67], [-1.259, 5.036, 2.67], [-3.777, 5.036, 2.67], [1.259, 2.518, 2.67], [1.259, 5.036, 2.67], [1.259, 7.553, 2.67], [-1.259, 7.553, 2.67], [3.777, 5.036, 2.67], [0.0, 0.0, 3.561], [0.0, 2.518, 3.561], [-2.518, 2.518, 3.561], [-2.518, 5.036, 3.561], [2.518, 2.518, 3.561], [2.518, 5.036, 3.561], [0.0, 5.036, 3.561], [0.0, 7.553, 3.561], [-2.514, 6.305, 4.424], [0.009, 3.767, 4.422], [-0.005, 8.802, 4.433], [2.517, 6.3, 4.443], [-2.516, 3.757, 4.46], [0.002, 6.311, 4.461], [0.004, 1.274, 4.47], [2.514, 3.767, 4.473], [-1.189, 3.769, 5.318], [-1.309, 6.315, 5.324], [-3.719, 6.307, 5.33], [1.194, 8.794, 5.336], [1.201, 3.769, 5.349], [-1.206, 8.809, 5.354], [3.726, 6.314, 5.356], [1.311, 6.304, 5.359], [-1.257, 5.042, 6.146], [-3.785, 5.035, 6.174], [1.248, 5.029, 6.227], [3.783, 5.046, 6.233], [1.268, 2.518, 6.295], [-1.274, 7.556, 6.305], [-1.236, 2.537, 6.305], [1.257, 7.548, 6.328], [-2.522, 4.715, 6.917], [-0.045, 5.358, 7.027], [2.511, 4.717, 7.056], [0.023, 0.354, 7.056], [2.512, 3.014, 7.134], [-2.487, 3.042, 7.115], [-0.02, 7.048, 7.124], [0.041, 2.045, 7.138], [-2.533, 5.351, 8.123], [2.483, 5.392, 8.256], [-0.143, 4.774, 8.299], [0.007, 9.807, 8.284], [0.032, 7.315, 8.454], [2.542, 2.792, 8.492], [-2.339, 2.954, 8.516], [0.083, 2.308, 8.497], [-1.623, 4.393, 9.137], [1.322, 2.603, 9.616], [-4.565, 4.697, 9.869], [2.564, 5.59, 9.882], [-0.443, 6.743, 9.926], [-2.482, 5.648, 11.156], [0.588, 4.605, 11.187], [1.535, 7.623, 11.208], [-0.503, 1.568, 11.245], [3.558, 3.606, 11.25], [-1.477, 3.605, 12.34], [1.545, 2.61, 12.42], [-4.524, 4.628, 12.469], [2.541, 5.616, 12.483], [-0.435, 6.64, 12.475], [3.561, 3.597, 13.785], [-2.478, 5.608, 13.773], [1.559, 7.644, 13.77], [0.536, 4.594, 13.767], [-0.474, 1.596, 13.777], [2.551, 5.618, 15.082], [1.55, 2.588, 15.065], [-4.492, 4.612, 15.088], [-0.466, 6.62, 15.077], [-1.477, 3.61, 15.056], [3.566, 3.605, 16.364], [-2.481, 5.616, 16.367], [1.544, 7.626, 16.363], [0.547, 4.604, 16.356], [-0.47, 1.591, 16.358], [2.554, 5.616, 17.699], [1.553, 2.593, 17.695], [-4.499, 4.617, 17.706], [-0.461, 6.617, 17.706], [-1.48, 3.605, 17.692], [1.554, 7.639, 18.998], [0.547, 4.599, 18.985], [-0.474, 1.597, 18.986], [3.555, 3.595, 18.998], [-2.479, 5.617, 18.998]]}}], "notes_on_the_results": {"notes": ["the search could add or remove atoms at the chemical potentials given, as if from a reservoir, and the interface energy includes what that gained; had the two crystals been their only source, with pure elements left over, the same cells would give −1.37 J/m², or less if those elements reacted in turn"]}, "run_times": ["structure search with the learned potential PET-MAD (207 atoms): 1,224 s on 16 vCPUs (Intel Xeon).", "r²SCAN relaxation in our DFT code (207 atoms): 300 s on 16 vCPUs (AMD EPYC).", "r²SCAN single point in our DFT code (207 atoms): 531 s on 16 vCPUs (Intel Xeon)."]}